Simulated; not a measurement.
{"series": "Core levels after a step on hydroxylated monoclinic HfO₂(001), with 7.6 bridging OH per nm²: HfL₄ binds at O–H and loses L as HL", "what_changes": "the ligand L", "about": "These values are gathered from the members' own records, and the series may have further members that aren't given here. A pair of members is compared in the methods that have both. The methods disagree on it if two put it in opposite orders, each by more than any stated margin, and it's otherwise too close to tell if one is within that margin. Signs are counted likewise. A percentage is null where the mean size is within the margin. Agreement between methods doesn't show that they're right.", "quantities": [{"quantity": "Hf 4f7/2 binding energy from the clean face's vacuum level, in eV", "methods_and_checks": ["Plane-wave PAW DFT in VASP 6.6.1, as the difference of total energies with and without a core hole, corrected on a surface for the hole's periodic images. Each functional takes the same structure, which r²SCAN+rVV10 in our DFT code relaxed, mostly from a learned potential's proposal. Each element's binding energies are tied to one measured line, so the functionals' agreement on their size shows little, and it's their changes between members that test them. The runs have a frozen core, and on our test molecules r²SCAN's 2p shifts of Al, Si, P and S were on average 6 to 7% larger than all-electron PySCF's, by up to 0.6 eV, and some metals' were off by as large a share or more. A small shift whose initial- and final-state parts nearly cancel can be off by a larger one. A member with unlike atoms of an element gives the sort that its note names. Unless the quantity names an element, that atom can be of another element from one member to the next, as the one that binds comes first. Outside metals each face has its own zero, its vacuum level, so a change of binding energy between faces includes that of their potentials, and spectra wouldn't show it as it stands. Members can differ in their site and coverage, and their own records have the known errors."], "members": [{"member": "Cl", "note": "4f7/2 of Hf in Cl3Hf, bonded to 3 Cl, and to 3 O of the surface; its sort is unchecked against measurements", "r²SCAN": 21.94, "HSE06": 21.95, "PBEsol": 21.5}, {"member": "NEtMe", "note": "4f7/2 of Hf in C9H24HfN3, bonded to 3 N, and to 3 O of the surface; its sort is unchecked against measurements", "r²SCAN": 20.64, "HSE06": 20.64, "PBEsol": 20.28}, {"member": "NMe₂", "note": "4f7/2 of Hf in C6H18HfN3, bonded to 3 N, and to 3 O of the surface; its sort is unchecked against measurements", "r²SCAN": 20.58, "HSE06": 20.57, "PBEsol": 20.23}], "agreement": {"margin": 0.1, "all methods": {"on_each_member's_sign": {"agree": 3, "disagree": 0}, "on_each_pair's_order": {"agree": 2, "disagree": 0, "too_close_to_tell": 1}}, "HSE06 against r²SCAN": {"on_each_member's_sign": {"agree": 3, "disagree": 0}, "on_each_pair's_order": {"agree": 2, "disagree": 0, "too_close_to_tell": 1}, "mean_difference": 0.0, "mean_absolute_difference_as_percent_of_the_mean_size": 0.0, "mean_absolute_difference_in_changes_between_members_as_percent_of_their_mean_size": 1.5}, "PBEsol against r²SCAN": {"on_each_member's_sign": {"agree": 3, "disagree": 0}, "on_each_pair's_order": {"agree": 2, "disagree": 0, "too_close_to_tell": 1}, "mean_difference": -0.383, "mean_absolute_difference_as_percent_of_the_mean_size": 1.8, "mean_absolute_difference_in_changes_between_members_as_percent_of_their_mean_size": 6.6}}}, {"quantity": "shift from the substrate's own line, of a surface atom that the species has changed, in eV", "methods_and_checks": ["Plane-wave PAW DFT in VASP 6.6.1, as the difference of total energies with and without a core hole, corrected on a surface for the hole's periodic images. Each functional takes the same structure, which r²SCAN+rVV10 in our DFT code relaxed, mostly from a learned potential's proposal. Each element's binding energies are tied to one measured line, so the functionals' agreement on their size shows little, and it's their changes between members that test them. The runs have a frozen core, and on our test molecules r²SCAN's 2p shifts of Al, Si, P and S were on average 6 to 7% larger than all-electron PySCF's, by up to 0.6 eV, and some metals' were off by as large a share or more. A small shift whose initial- and final-state parts nearly cancel can be off by a larger one. A member with unlike atoms of an element gives the sort that its note names. Unless the quantity names an element, that atom can be of another element from one member to the next, as the one that binds comes first. Outside metals each face has its own zero, its vacuum level, so a change of binding energy between faces includes that of their potentials, and spectra wouldn't show it as it stands. Members can differ in their site and coverage, and their own records have the known errors."], "members": [{"member": "Cl", "note": "1s of surface O bonded to 2 Hf, and to Hf of the species; the mean of 1 at -0.28 and 1 at 0.18 in r²SCAN; its sort is unchecked against measurements", "r²SCAN": -0.05, "HSE06": -0.04, "PBEsol": -0.06}, {"member": "NEtMe", "note": "1s of surface O bonded to 2 Hf, and to Hf of the species; its sort is unchecked against measurements", "r²SCAN": -0.46, "HSE06": -0.47, "PBEsol": -0.46}, {"member": "NMe₂", "note": "1s of surface O bonded to 2 Hf, and to Hf of the species; its sort is unchecked against measurements", "r²SCAN": -0.42, "HSE06": -0.43, "PBEsol": -0.43}], "agreement": {"margin": 0.1, "all methods": {"on_each_member's_sign": {"agree": 2, "disagree": 0, "too_close_to_tell": 1}, "on_each_pair's_order": {"agree": 2, "disagree": 0, "too_close_to_tell": 1}}, "HSE06 against r²SCAN": {"on_each_member's_sign": {"agree": 2, "disagree": 0, "too_close_to_tell": 1}, "on_each_pair's_order": {"agree": 2, "disagree": 0, "too_close_to_tell": 1}, "mean_difference": -0.00333, "mean_absolute_difference_as_percent_of_the_mean_size": 3.2, "mean_absolute_difference_in_changes_between_members_as_percent_of_their_mean_size": 4.9}, "PBEsol against r²SCAN": {"on_each_member's_sign": {"agree": 2, "disagree": 0, "too_close_to_tell": 1}, "on_each_pair's_order": {"agree": 2, "disagree": 0, "too_close_to_tell": 1}, "mean_difference": -0.00667, "mean_absolute_difference_as_percent_of_the_mean_size": 2.2, "mean_absolute_difference_in_changes_between_members_as_percent_of_their_mean_size": 2.4}}}, {"quantity": "N 1s binding energy from the clean face's vacuum level, in eV", "methods_and_checks": ["Plane-wave PAW DFT in VASP 6.6.1, as the difference of total energies with and without a core hole, corrected on a surface for the hole's periodic images. Each functional takes the same structure, which r²SCAN+rVV10 in our DFT code relaxed, mostly from a learned potential's proposal. Each element's binding energies are tied to one measured line, so the functionals' agreement on their size shows little, and it's their changes between members that test them. The runs have a frozen core, and on our test molecules r²SCAN's 2p shifts of Al, Si, P and S were on average 6 to 7% larger than all-electron PySCF's, by up to 0.6 eV, and some metals' were off by as large a share or more. A small shift whose initial- and final-state parts nearly cancel can be off by a larger one. A member with unlike atoms of an element gives the sort that its note names. Unless the quantity names an element, that atom can be of another element from one member to the next, as the one that binds comes first. Outside metals each face has its own zero, its vacuum level, so a change of binding energy between faces includes that of their potentials, and spectra wouldn't show it as it stands. Members can differ in their site and coverage, and their own records have the known errors."], "members": [{"member": "NEtMe", "note": "1s of N in C9H24HfN3, bonded to 2 C and Hf, and to Hf of the surface; its sort is unchecked against measurements", "r²SCAN": 402.74, "HSE06": 402.86, "PBEsol": 402.88}, {"member": "NMe₂", "note": "1s of N in C6H18HfN3, bonded to 2 C and Hf, and to Hf of the surface; its sort is unchecked against measurements", "r²SCAN": 402.95, "HSE06": 403.07, "PBEsol": 403.09}], "agreement": {"margin": 0.1, "all methods": {"on_each_member's_sign": {"agree": 2, "disagree": 0}, "on_each_pair's_order": {"agree": 1, "disagree": 0}}, "HSE06 against r²SCAN": {"on_each_member's_sign": {"agree": 2, "disagree": 0}, "on_each_pair's_order": {"agree": 1, "disagree": 0}, "mean_difference": 0.12, "mean_absolute_difference_as_percent_of_the_mean_size": 0.0, "mean_absolute_difference_in_changes_between_members_as_percent_of_their_mean_size": 0.0}, "PBEsol against r²SCAN": {"on_each_member's_sign": {"agree": 2, "disagree": 0}, "on_each_pair's_order": {"agree": 1, "disagree": 0}, "mean_difference": 0.14, "mean_absolute_difference_as_percent_of_the_mean_size": 0.0, "mean_absolute_difference_in_changes_between_members_as_percent_of_their_mean_size": 0.0}}}, {"quantity": "C 1s binding energy from the clean face's vacuum level, in eV", "methods_and_checks": ["Plane-wave PAW DFT in VASP 6.6.1, as the difference of total energies with and without a core hole, corrected on a surface for the hole's periodic images. Each functional takes the same structure, which r²SCAN+rVV10 in our DFT code relaxed, mostly from a learned potential's proposal. Each element's binding energies are tied to one measured line, so the functionals' agreement on their size shows little, and it's their changes between members that test them. The runs have a frozen core, and on our test molecules r²SCAN's 2p shifts of Al, Si, P and S were on average 6 to 7% larger than all-electron PySCF's, by up to 0.6 eV, and some metals' were off by as large a share or more. A small shift whose initial- and final-state parts nearly cancel can be off by a larger one. A member with unlike atoms of an element gives the sort that its note names. Unless the quantity names an element, that atom can be of another element from one member to the next, as the one that binds comes first. Outside metals each face has its own zero, its vacuum level, so a change of binding energy between faces includes that of their potentials, and spectra wouldn't show it as it stands. Members can differ in their site and coverage, and their own records have the known errors."], "members": [{"member": "NEtMe", "note": "1s of C in C9H24HfN3, bonded to 3 H and N; its sort is unchecked against measurements", "r²SCAN": 290.1, "HSE06": 290.16, "PBEsol": 290.03}, {"member": "NMe₂", "note": "1s of C in C6H18HfN3, bonded to 3 H and N; its sort is unchecked against measurements", "r²SCAN": 290.45, "HSE06": 290.48, "PBEsol": 290.42}], "agreement": {"margin": 0.1, "all methods": {"on_each_member's_sign": {"agree": 2, "disagree": 0}, "on_each_pair's_order": {"agree": 1, "disagree": 0}}, "HSE06 against r²SCAN": {"on_each_member's_sign": {"agree": 2, "disagree": 0}, "on_each_pair's_order": {"agree": 1, "disagree": 0}, "mean_difference": 0.045, "mean_absolute_difference_as_percent_of_the_mean_size": 0.0, "mean_absolute_difference_in_changes_between_members_as_percent_of_their_mean_size": 8.6}, "PBEsol against r²SCAN": {"on_each_member's_sign": {"agree": 2, "disagree": 0}, "on_each_pair's_order": {"agree": 1, "disagree": 0}, "mean_difference": -0.05, "mean_absolute_difference_as_percent_of_the_mean_size": 0.0, "mean_absolute_difference_in_changes_between_members_as_percent_of_their_mean_size": 11.4}}}]}